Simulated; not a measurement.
{"formula": "Sr6YRh(BO3)6", "space_group": "R-3", "property": "surface energy and band edges", "of": {"face": "(1 0 -1 1)", "terminations": ["Sr, with 2 O at 0.16 Å beneath it as cut", "O, with B at 0.19 Å beneath it as cut"]}, "method": {"name": "r²SCAN on a slab", "program": "dft"}, "notes": ["The cut breaks 14.0 Sr–O (2.55 to 2.84 Å), 3.5 Y–O (2.27 Å) and 1.8 B–O (1.39 Å) bonds per nm², for the two new faces together.", "The slab's two sides differ, so its energy and stress are their means, and any pair of numbers is in the order of the terminations.", "The slab is bare and stoichiometric. A learned potential (PET-OMat) chose its cut.", "The remaining notes are on the crystal's structure and ground state.", "In our tests on compounds of Rh, Ir, Pd, Pt or Au with oxygen or a halogen, the gap in r²SCAN was typically 30 to 50% narrower than HSE06's, which may itself be too wide."], "caution": "Some of these results are doubtful; see the notes after them.", "structure": {"cell": {"a": 12.231, "c": 9.116}, "sites": [["Sr", "18f", 0.0427, 0.4708, 0.3034], ["Y", "3a", 0, 0, 0], ["Rh", "3b", 0, 0, 0.5], ["B", "18f", 0.0562, 0.1928, 0.2408], ["O", "18f", 0.0071, 0.2631, 0.1873], ["O", "18f", 0.0322, 0.8726, 0.1534], ["O", "18f", 0.0419, 0.1631, 0.3895]], "relaxed_in": "r²SCAN", "starting_structure": "a calculated one from the Materials Cloud three-dimensional crystals database, as copied in the data set Massive Atomic Diversity", "slab": {"atoms": 96, "thickness_A": 20.7, "surface_cell": {"a": 7.69, "b": 7.69, "gamma": 105.4}}}, "values": {"mean_surface_energy_J_per_m2": null, "ionisation_energy_eV": null, "electron_affinity_eV": null}, "ground_state": {"method": "r²SCAN", "program": "dft", "energy_above_hull_meV_per_atom": 0, "magnetic_order": "none"}, "notes_on_the_results": {"notes": ["As cut, the slab has an electric field inside, from a polar cut or from charge that passes between its sides, and it wasn't relaxed. Another termination of this face needn't have one. Such a field tilts a slab's levels, and makes its energy depend on its thickness. So its figures are unreliable, and none is given as a value."], "on_the_method": {"known_error": "None applies, since it gives no value."}}, "run_times": {"this_property": ["The learned potential PET-OMat, first guess at the structure, which DFT may not use (32 atoms): 12 s on 4 vCPUs (AMD EPYC).", "The learned potential PET-OMat, screening and relaxations of candidate slabs, 5 runs: from 10 s (at most 128 atoms) to 21 min (at most 128 atoms, 12 faces) on 16 vCPUs (AMD EPYC), summing to 45 min.", "r²SCAN relaxation in a fixed cell, 8 runs (cell with vacuum): from 1.7 min (160 atoms, 3 k-points, 9 steps) to 4.7 min (192 atoms, 6 k-points, 10 steps) on 16 vCPUs (AMD EPYC), summing to 23 min.", "r²SCAN single point, 19 runs: from 19 s (64 atoms, 24 k-points) to 10 min (192 atoms, 32 k-points, cell with vacuum) on 16 vCPUs, summing to 38 min.", "r²SCAN single point, 2 runs (32 atoms): 20 s (30 k-points) and 23 s (36 k-points) on 4 vCPUs (AMD EPYC).", "r²SCAN single point with band energies, 4 runs (cell with vacuum): from 4.3 min (192 atoms, 6 k-points, bands at 17 k-points) to 4.6 min (192 atoms, 8 k-points, bands at 14 k-points) on 16 vCPUs (AMD EPYC), summing to 18 min.", "r²SCAN single point with band energies (32 atoms, 3×3×3 k-mesh, bands at 1 k-point): 11 s on 4 vCPUs (AMD EPYC).", "HSE06 single point with band energies (32 atoms, 3×3×3 k-mesh, bands at 2 k-points): 26 s on 16 vCPUs (AMD EPYC).", "HSE06 single point, 3 runs (cell with vacuum): from 2.5 min (128 atoms, 2 k-points) to 6.0 min (160 atoms, 2 k-points) on 16 vCPUs (AMD EPYC), summing to 14 min.", "Together these used 37 vCPU-hours.", "These runs were for 6 cuts of its faces together."]}}